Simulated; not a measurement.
{"formula": "Cs2Rb2P2O7", "space_group": "C2/m", "property": "effective masses", "method": {"name": "r²SCAN without spin–orbit coupling or phonons, as the bare bands' conductivity masses, averaged over each edge's carriers at 300 K", "program": "The DFT code and BoltzTraP2 26.3.1", "known_error": "We have no test on bands as narrow as its holes', whose masses depend strongly on the functional, and whose real carriers often hop as small polarons, while in our tests the electrons' masses of 12 semiconductors were 8% off HSE06's."}, "notes": ["A carrier's mass is the harmonic mean over directions.", "The distance to the next band is the least at one k-point, among the states within 0.1 eV of the edge.", "Values are capped at 50 mₑ. A heavier mass is only rough, and the interpolation's noise can make it far too light.", "The remaining notes are on the crystal's structure and ground state.", "The gap in r²SCAN is typically 20 to 30% too narrow, by our tests."], "structure": {"cell": {"a": 10.681, "b": 6.387, "c": 7.491, "beta": 105.29}, "sites": [["Cs", "4i", 0.3195, 0, 0.2929], ["Rb", "2a", 0, 0, 0], ["Rb", "2c", 0, 0, 0.5], ["P", "4i", 0.3831, 0, 0.8066], ["O", "2b", 0, 0.5, 0], ["O", "4i", 0.2546, 0, 0.8569], ["O", "8j", 0.0929, 0.3016, 0.2932]], "relaxed_in": "r²SCAN", "starting_structure": "a calculated one from the Open Quantum Materials Database"}, "values": {"electron_mass_mₑ": 0.45, "electron_masses_by_direction_mₑ": {"at 12° from [101]": 0.42, "along b": 0.46, "at 8° from [10−1]": 0.47}, "electron_density_of_states_mass_mₑ": 0.44, "effective_density_of_conduction_states_at_300_K_per_cm3": 7.4e+18, "conduction_bottom_at": "Γ", "distance_to_the_next_conduction_band_eV": 0.99, "hole_mass_mₑ": 12, "hole_masses_by_direction_mₑ": {"at 7° from a": 6.4, "along b": 12, "at 7° from the normal to the ab plane": "over 50"}, "hole_density_of_states_mass_mₑ": 12, "effective_density_of_valence_states_at_300_K_per_cm3": 1.1e+21, "valence_top_at": "Γ", "distance_to_the_next_valence_band_eV": 0.0}, "ground_state": {"method": "r²SCAN", "program": "dft", "energy_above_hull_meV_per_atom": 1, "magnetic_order": "none"}, "notes_on_the_results": {"notes": ["Holes, whose edge lies at Γ: 6.44 mₑ at 7° from a, 12.5 along b and 63 at 7° from the normal to the ab plane, with a harmonic mean of 11.9. Their density-of-states mass, with all bands and valleys, is 12.4 mₑ. At the edge's own wavevector, the next band lies 0.15 eV lower. Among the states within 0.1 eV of the edge, that vertical distance falls to zero."]}, "run_times": {"this_property": ["r²SCAN single point with band energies, 5 runs (13 atoms, 36 k-points): from 6 s (bands at 133 k-points) to 14 s (bands at 320 k-points) on 16 vCPUs (AMD EPYC), summing to 51 s.", "BoltzTraP2, band interpolation and Boltzmann transport (13 atoms, 5 bands, 353 irreducible k-points): 5 s on 4 vCPUs (Intel Xeon).", "Together these used 14 vCPU-minutes."]}}